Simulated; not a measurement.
{"formula": "Ag4Zn2In", "space_group": "P1", "property": "relaxed structure and formation energy", "method": {"name": "r²SCAN", "program": "dft", "known_error": "On alloys and other crystals with few anions or none in our tests, it missed measured formation enthalpies by 0.05 eV per atom and volumes by 1.5% on average. Its competing phases and elements may have used any of our builds. Put on one zero, their energies agreed within 0.13 meV per atom in nine of ten, but about one magnetic run in fifty ended in another state."}, "notes": ["A learned potential took the relaxation's first steps, and DFT finished it. No distortion of lower symmetry was looked for, except any that an order of spins or orbitals brings, so the crystal may be unstable against one.", "The hull is built from a list of measured and predicted phases of these elements, in the same method. Most of those were relaxed by a learned potential and then loosely by DFT, which in a few left the potential's cell as it was.", "In our tests the cohesive energies of 22 transition metals missed by 0.4 eV per atom on average, and a compound carries its elements' errors in proportion.", "The states at the Fermi level are averaged over about 0.1 eV.", "A label such as Ag1 counts that element's sites, in the structure's order.", "The formation energy is relative to fcc Ag, hcp Zn and tetragonal In.", "Our list of phases has no other structure of this formula, so none was compared."], "structure": {"cell": {"a": 5.496, "b": 6.849, "c": 7.491, "alpha": 65.32, "beta": 70.13, "gamma": 76.03}, "sites": [["Ag", "1a", 0, 0, 0], ["Ag", "1a", 0.0306, 0.178, 0.269], ["Ag", "1a", 0.1234, 0.5781, 0.2892], ["Ag", "1a", 0.2773, 0.1274, 0.5737], ["Ag", "1a", 0.4682, 0.898, 0.1268], ["Ag", "1a", 0.5954, 0.4804, 0.4168], ["Ag", "1a", 0.8443, 0.4415, 0.712], ["Ag", "1a", 0.9053, 0.6195, 0.9728], ["Zn", "1a", 0.1872, 0.7556, 0.5442], ["Zn", "1a", 0.2996, 0.347, 0.8283], ["Zn", "1a", 0.4069, 0.7127, 0.8503], ["Zn", "1a", 0.7063, 0.8429, 0.4286], ["In", "1a", 0.5539, 0.2945, 0.1388], ["In", "1a", 0.7413, 0.0472, 0.6974]], "relaxed_in": "r²SCAN", "before_relaxation": {"source": "a calculated one from the Alexandria database", "space_group": "P1", "cell": {"a": 5.536, "b": 6.957, "c": 7.623, "alpha": 64.43, "beta": 70.89, "gamma": 76.12}, "sites": [["Ag", "1a", 0, 0, 0], ["Ag", "1a", 0.0383, 0.1791, 0.2644], ["Ag", "1a", 0.128, 0.5739, 0.2893], ["Ag", "1a", 0.2818, 0.1263, 0.5745], ["Ag", "1a", 0.4724, 0.9009, 0.1194], ["Ag", "1a", 0.6026, 0.4814, 0.4108], ["Ag", "1a", 0.842, 0.4422, 0.7132], ["Ag", "1a", 0.9097, 0.6207, 0.9688], ["Zn", "1a", 0.1961, 0.7558, 0.5366], ["Zn", "1a", 0.3027, 0.3445, 0.8253], ["Zn", "1a", 0.4093, 0.7137, 0.8558], ["Zn", "1a", 0.7124, 0.8424, 0.4243], ["In", "1a", 0.5583, 0.2917, 0.1409], ["In", "1a", 0.7508, 0.0496, 0.6914]]}}, "values": {"formation_energy_eV_per_atom": -0.019, "energy_above_hull_meV_per_atom": 35, "cohesive_energy_eV_per_atom": 2.42, "band_gap_eV": 0.0, "states_at_fermi_level_per_eV_per_atom": 0.28, "unenhanced_sommerfeld_coefficient_mJ_per_K2_per_mol_of_atoms": 0.66, "density_g_per_cm3": 9.4, "volume_Å3_per_atom": 17.1, "magnetic_order": "none", "dimensions_of_bonding": 3, "is_polar": true, "nearest_neighbours_Å": {"Ag–Zn": 2.74, "Ag–Ag": 2.82, "Ag–In": 2.86}, "neighbours": {"Ag1": "3 Zn (1 at 2.81, 1 at 2.85 and 1 at 2.92 Å), 7 Ag at 2.82 to 3.01 Å and 2 In at 2.94 and 2.96 Å [anticuboctahedron]", "Ag2": "6 Ag at 2.82 to 3.00 Å, 3 Zn (1 at 2.85, 1 at 2.90 and 1 at 2.96 Å) and 3 In (1 at 2.90, 1 at 2.91 and 1 at 2.92 Å) [anticuboctahedron]", "Ag3": "3 Zn (1 at 2.75, 1 at 2.80 and 1 at 2.96 Å), 8 Ag at 2.84 to 3.04 Å and 1 In at 2.90 Å [anticuboctahedron]", "Ag4": "4 Zn at 2.82 to 2.93 Å, 3 In (1 at 2.86, 1 at 2.89 and 1 at 2.93 Å) and 5 Ag at 2.88 to 3.04 Å [anticuboctahedron]", "Ag5": "4 Zn (2 at 2.83, 1 at 2.98 and 1 at 3.10 Å), 6 Ag at 2.84 to 2.91 Å and 2 In at 2.89 and 2.91 Å [anticuboctahedron]", "Ag6": "3 Zn (2 at 2.74 and 1 at 2.82 Å), 7 Ag at 2.87 to 3.03 Å and 2 In at 2.94 and 2.95 Å [anticuboctahedron]", "Ag7": "5 Zn at 2.77 to 2.97 Å, 5 Ag at 2.84 to 3.01 Å and 2 In at 2.90 and 2.94 Å [anticuboctahedron]", "Ag8": "4 Zn (2 at 2.74, 1 at 2.90 and 1 at 3.02 Å), 6 Ag at 2.84 to 3.03 Å and 2 In at 2.89 and 2.93 Å [anticuboctahedron]", "Zn1": "7 Ag at 2.74 to 2.90 Å, 4 Zn (1 at 2.80, 2 at 2.82 and 1 at 2.91 Å) and 1 In at 2.99 Å [anticuboctahedron]", "Zn2": "8 Ag at 2.74 to 3.10 Å, 2 Zn at 2.79 and 2.80 Å and 2 In at 2.95 and 2.96 Å [anticuboctahedron]", "Zn3": "7 Ag at 2.74 to 3.02 Å, 3 Zn (1 at 2.79, 1 at 2.82 and 1 at 2.88 Å) and 2 In at 2.89 and 2.90 Å [anticuboctahedron]", "Zn4": "7 Ag at 2.74 to 2.92 Å, 3 Zn (1 at 2.82, 1 at 2.88 and 1 at 2.91 Å) and 2 In at 2.97 and 3.06 Å [anticuboctahedron]", "In1": "9 Ag at 2.89 to 2.96 Å and 3 Zn (1 at 2.90, 1 at 2.96 and 1 at 3.06 Å) [anticuboctahedron]", "In2": "8 Ag at 2.86 to 2.94 Å and 4 Zn at 2.89 to 2.99 Å [anticuboctahedron]"}, "lowest_mixture_of_other_formulas": [{"formula": "Ag6Zn7", "space_group": "R-3m", "share_of_atoms": 0.531, "formation_energy_eV_per_atom": -0.052, "structure_is_from": "Alexandria"}, {"formula": "Ag3In", "space_group": "Pmmn", "share_of_atoms": 0.408, "formation_energy_eV_per_atom": -0.054, "structure_is_by_analogy": true}, {"formula": "AgIn2", "space_group": "Fm-3m", "share_of_atoms": 0.061, "formation_energy_eV_per_atom": -0.066, "structure_is_by_analogy": true}], "energy_above_that_mixture_meV_per_atom": 35}, "notes_on_the_results": {"notes": ["The AgIn₂ in the mixture lies 19 meV per atom below a measured form, which is in space group I4/mcm (COD 1509415).", "No lower state came from starting with parallel spins.", "Its electrons could fill whole bands, but these overlap the next by at least 1.60 eV."]}, "run_times": {"relaxation_and_ground_state": ["The learned potential PET-MAD, first guess at the structure, which DFT may not use (14 atoms): 14 s on 4 vCPUs (Intel Xeon).", "r²SCAN single point (14 atoms, 36 k-points, spin-polarised): 50 s on 4 vCPUs (Intel Xeon).", "r²SCAN single point, 4 runs (14 atoms): from 23 s (160 k-points, light settings) to 56 s (420 k-points) on 16 vCPUs (Intel Xeon), summing to 2.7 min.", "r²SCAN relaxation, 2 runs (14 atoms, 5 steps): 26 s (175 k-points) and 2.0 min (420 k-points) on 16 vCPUs.", "r²SCAN single point with band energies (14 atoms, 175 k-points, bands at 535 k-points): 2.2 min on 16 vCPUs (Intel Xeon).", "Together these used 2.0 vCPU-hours."]}}